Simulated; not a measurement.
{"formula": "Cs2ThUS6", "space_group": "Fm-3m", "property": "band gap", "method": {"name": "HSE06, without phonons or spin–orbit coupling, but for the values that name the coupling", "program": "dft", "known_error": "In our three tests on gaps that end in an empty f level, HSE06 without spin–orbit coupling lay 0 to 1.1 eV above the measured optical gap."}, "notes": ["The change that spin–orbit coupling makes to the gap is from HSE06 made self-consistent with it."], "values": {"band_gap_eV": 1.55, "gap_type": "indirect", "valence_top_at": "Γ", "conduction_bottom_at": "L", "least_direct_gap_eV": 1.79, "least_direct_gap_at": "Γ", "band_gap_with_spin_orbit_eV": 1.31, "least_direct_gap_with_spin_orbit_eV": 1.47}, "structure": {"cell": {"a": 10.601}, "sites": [["Cs", "8c", 0.25, 0.25, 0.25], ["Th", "4a", 0, 0, 0], ["U", "4b", 0.5, 0.5, 0.5], ["S", "24e", 0.2598, 0, 0]], "relaxed_in": "r²SCAN+rVV10", "starting_structure": "a calculated one from the Alexandria database"}, "ground_state": {"method": "r²SCAN+rVV10", "program": "dft", "energy_above_hull_meV_per_atom": 33, "band_gap_eV": 0.74, "band_gap_with_spin_orbit_eV": 0.52, "magnetic_order": "none"}, "notes_on_the_results": {"notes": ["The coupling changes the ground state's gap by at most a third, and on average narrows its direct gaps by under a third of the least one, so the bands are taken not to be inverted by it."]}, "run_times": {"this_property": ["HSE06 single point (10 atoms, 4×4×4 k-mesh): 24 s on 16 vCPUs (AMD EPYC).", "HSE06+SOC single point (10 atoms, 4×4×4 k-mesh): 3.1 min on 16 vCPUs (AMD EPYC).", "Together these used 57 vCPU-minutes."]}}